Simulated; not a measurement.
{"title": "On bare MgO(100), one Mg atom takes 2 SCH₃", "sort": "removal by an acid", "process": "A model of a step in thermal atomic layer etching. Materials and reagents are varied systematically, so this pair needn't be a known or workable etch.", "surface": "bare MgO(100). The reacting atom is one of the top Mg atoms, chosen for its low coordination. It starts with 5 O as neighbours.", "notation": "Each energy is that of its equation's right side less the left, so it's negative where energy is released. What isn't in square brackets is a gas.", "series": [{"series": "On oxides, a metal atom takes 2 SCH₃", "what_changes": "the surface", "here": "bare MgO(100)"}, {"series": "On the (100) face of a rock-salt oxide, a metal atom takes 2 SCH₃", "what_changes": "the compound", "here": "MgO"}, {"series": "On bare MgO(100), one Mg atom takes 2 of an anionic ligand", "what_changes": "the ligand", "here": "SCH₃"}, {"series": "On bare MgO(100), one Mg atom takes one SCH₃ after another", "what_changes": "their number", "here": 2}, {"series": "On oxides, a metal atom takes as many SCH₃ as its valence", "what_changes": "the surface", "here": "bare MgO(100)"}], "method": {"slab": "The slab was cut from the bulk crystal, with 3 planes, of which the lowest is held. Its back is bare and relaxed. For this record DFT relaxed all but the 32 held atoms of the slab's 96 (Mg₄₈O₄₈), in a periodic cell of 11.87 by 11.87 Å at 90° (1.41 nm²) that is 25 Å high.", "dft": "Plane-wave PAW DFT in our DFT code, with a cutoff of 570 eV (around which the plane waves fade out), the Γ point alone, Gaussian smearing of 0.02 eV and a dipole correction. Each gas is one molecule in a box, at the same cutoff. Structures were converged on r²SCAN+rVV10's own forces, to 0.03 eV/Å unless a doubt says otherwise, by our optimiser, in which a learned potential only chooses the next point. Each energy is then a single point with a search for lower electronic states, magnetic ones included. The values in HSE06-D3(BJ), rev-vdW-DF2, RPBE and ωB97M-V are such single points on r²SCAN+rVV10's structures, and not those methods' own minima or saddles. RPBE has no dispersion term, so can put a state that dispersion binds, as it does a large adsorbed molecule, far too high.", "search": "Each changed surface was searched with the potential PET-MAD-S 1.6, learned from r²SCAN without spin, with D3(BJ) added, in 432 to 576 relaxations from random starts, short hot dynamics, ligands placed anew, hops of anions and hops of protons. Only forms in which every ligand is whole and bonded to the reacting atom, and no other metal atom has moved by over 1.6 Å, were counted. Those counts include a deeper search, from new starts and with more moves of anions, for the surface with 1 SCH₃ on its Mg atom and 1 H on its O atoms, the surface with 2 SCH₃ on its Mg atom and 2 H on its O atoms and the surface without its Mg atom and with 2 H in its place. The vacancy was also searched without the limit on moves, which gained 0.1 eV at most. Molecules' shapes and spins were searched with the learned potential OrbMol-v2. DFT relaxed the lowest one or few of each, and its own lowest is given. A lower form may exist.", "crystal": "The bulk crystal is MgO in the space group Fm-3m, relaxed in r²SCAN+rVV10, with a 8×8×8 mesh of k-points."}, "known_errors": ["This sort missed our check against whether acetylacetone etches oxide powders continuously, a little or not at all, which tests only an order. Over 9 cases, the energy of an atom's whole removal from one flat face in r²SCAN+rVV10 put 7 of 20 like pairs (35%) in the measured order, where the mark was 75% and chance gives 50%. So these energies alone don't tell which oxides an acid etches. No other acid was tested. Split afterwards, 4 of 6 pairs of one valence were right, but only 3 of the other 14. The likely reason is that these energies lack the entropy of the gas that is used up, and so favour a metal that takes more ligands.", "A search with twice the effort and another seed led DFT to a form of one of the changed surfaces over 0.1 eV lower in 11 of 46 repeated cases (by up to 1.33 eV). Those repeats were made without any deeper search. On halides, slabs with 1.5 to 2.1 times the atoms changed 12 cases' energies by 0.076 eV on average (2.1% of their mean size), and by at most 0.22. VASP, on the same structures and where it found the same total moments, changed 26 cases' energies by 0.035 eV on average (1.3% of their mean size), and by at most 0.18. A finer k-mesh changed 24 cases' energies by 0.007 eV on average (0.2% of their mean size), and by at most 0.08.", "With two or more ligands on the atom, one search alone can miss a far lower form. ", "Molecules and crystals passed our check of the changes between like cases, against measured or tabulated enthalpies, which include the vibrations that these energies lack. r²SCAN+rVV10's mean errors, with their shares of the enthalpies' mean size, were 0.17 eV (5%) for 19 sublimations of halides, 0.10 eV (9%) for 13 gaseous dimers and adducts, 0.31 eV (33%) for 9 gas reactions that each exchange two to four F for Cl (half of it from InF₃ alone) and 0.33 eV (35%) for 4 reactions that form gaseous acetylacetonates. In the first two groups its values mostly lie above the enthalpies. On r²SCAN+rVV10's structures the four shares were 4, 8, 50 and 52% in HSE06-D3(BJ); 11, 10, 39 and 46% in rev-vdW-DF2; 43, 42, 41 and 53% in RPBE; 4, 5, 35 and 24% in ωB97M-V.", "Energies are electronic ones, extrapolated to no smearing, with no zero-point, thermal or entropy terms and no spin–orbit coupling. They hold for this slab and coverage, and the slab's size wasn't varied for this case.", "These are differences between minima. No barrier was calculated, nor any decomposition of the ligands, and each gas is the one written molecule, though some would condense or form larger ones."], "values": [{"quantity": "energy to take up the last ligand from its acid", "definition": "[the surface with 1 SCH₃ on its Mg atom and 1 H on its O atoms] + CH₃SH → [the surface with 2 SCH₃ on its Mg atom and 2 H on its O atoms]", "eV": {"r²SCAN+rVV10": -0.21, "HSE06-D3(BJ)": -0.41, "rev-vdW-DF2": -0.07, "RPBE": 0.36, "ωB97M-V": -0.19}, "agreement": "The 4 methods with dispersion agree on the sign, and span 0.34 eV, or 162% of r²SCAN+rVV10's value. RPBE, without dispersion, has the opposite sign to r²SCAN+rVV10."}, {"quantity": "energy for the atom to leave with its ligands", "definition": "[the surface with 2 SCH₃ on its Mg atom and 2 H on its O atoms] → [the surface without its Mg atom and with 2 H in its place] + Mg(SCH₃)₂", "eV": {"r²SCAN+rVV10": 3.65, "HSE06-D3(BJ)": 4.16, "rev-vdW-DF2": 3.17, "RPBE": 1.97, "ωB97M-V": 3.53}, "agreement": "The 4 methods with dispersion agree on the sign, and span 0.99 eV, or 27% of r²SCAN+rVV10's value. RPBE, without dispersion, has the same sign as r²SCAN+rVV10."}, {"quantity": "energy of the whole removal from this site", "definition": "[the starting surface] + 2 CH₃SH → [the surface without its Mg atom and with 2 H in its place] + Mg(SCH₃)₂", "eV": {"r²SCAN+rVV10": 2.9, "HSE06-D3(BJ)": 3.01, "rev-vdW-DF2": 2.74, "RPBE": 2.5, "ωB97M-V": 2.91}, "agreement": "The 4 methods with dispersion agree on the sign, and span 0.27 eV, or 9% of r²SCAN+rVV10's value. RPBE, without dispersion, has the same sign as r²SCAN+rVV10."}, {"quantity": "energy of the whole removal from the bulk crystal", "definition": "[one Mg atom's share of the bulk crystal] + 2 CH₃SH → Mg(SCH₃)₂ + H₂O", "eV": {"r²SCAN+rVV10": 3.35, "HSE06-D3(BJ)": 3.37, "rev-vdW-DF2": 3.0, "RPBE": 2.29, "ωB97M-V": 3.3}, "agreement": "The 4 methods with dispersion agree on the sign, and span 0.37 eV, or 11% of r²SCAN+rVV10's value. RPBE, without dispersion, has the same sign as r²SCAN+rVV10."}], "notes": ["In the search for the surface with 2 SCH₃ on its Mg atom and 2 H on its O atoms, the learned potential met a form 0.60 eV below its own lowest, in which a ligand was no longer bonded to the reacting atom, and which DFT didn't calculate (DFT met a form 0.11 eV lower in which a ligand was no longer bonded to the reacting atom). That form was passed over, so the state may be metastable."], "states": {"about": "All of these are r²SCAN+rVV10's, unless a key names another method. An atom's number is its place in the cell, and a bonded neighbour is any atom within about 1.3 times the sum of the covalent radii. A slab's gap and edges are those of the whole thin slab at its k-points, surface states and underside included, so they aren't the material's own. Where a molecule has no bound empty level, its LUMO is a state of its box. The dipole is the whole cell's, and is positive where its positive end is on top. Numbers differ from state to state. Positions are those of the reacting atom, its ligands and their bonded neighbours, or of the atoms around a vacancy, with the vacuum along +z.", "each": [{"state": "the starting surface", "formula": "Mg₄₈O₄₈", "bonded_neighbours_Å": {"Mg74": "O58 2.08, O90 2.10, O89 2.10, O85 2.10, O86 2.10"}, "bonds_that_tie_it_to_the_surface_Å": {"Mg74": [2.08, 2.1, 2.1, 2.1, 2.1]}, "bader_charges_e": {"Mg74": 1.74}, "gap_eV": {"r²SCAN+rVV10": 4.09, "HSE06-D3(BJ)": 4.89}, "band_edges_from_the_vacuum_eV": {"r²SCAN+rVV10": {"highest_filled": -5.45, "lowest_empty": -1.36}, "HSE06-D3(BJ)": {"highest_filled": -6.1, "lowest_empty": -1.22}}, "dipole_e_Å": 0.0, "positions_Å": "O58 5.91 2.96 8.12; Mg74 5.91 2.96 10.20; O85 4.43 1.48 10.24; O86 4.43 4.44 10.24; O89 7.40 1.48 10.24; O90 7.40 4.44 10.24"}, {"state": "the surface with 1 SCH₃ on its Mg atom and 1 H on its O atoms", "formula": "Mg₄₈CH₄SO₄₈", "other_starts_relaxed_by_dft_lie_higher_by_eV": [0.0, 0.03, 0.03], "bonded_neighbours_Å": {"Mg74": "O89 2.01, O85 2.12, O90 2.12, O58 2.23, O86 2.36, H97 2.18, S98 2.57", "H97": "O86 1.05, Mg74 2.18"}, "bonds_that_tie_it_to_the_surface_Å": {"Mg74": [2.01, 2.12, 2.12, 2.23, 2.36]}, "ligands'_bonds_to_metal_atoms_Å": ["SCH₃: S98–Mg74 2.57"], "rise_from_its_starting_place_Å": 0.17, "bader_charges_e": {"Mg74": 1.74, "S98": -0.68, "sum over the ligands": -0.76}, "gap_eV": {"r²SCAN+rVV10": 3.19, "HSE06-D3(BJ)": 3.78}, "dipole_e_Å": -0.53}, {"state": "the surface with 2 SCH₃ on its Mg atom and 2 H on its O atoms", "formula": "Mg₄₈C₂H₈S₂O₄₈", "other_starts_relaxed_by_dft_lie_higher_by_eV": [0.0, 0.0], "bonded_neighbours_Å": {"Mg74": "O86 1.99, O85 1.99, S97 2.47, S104 2.48", "H102": "O90 0.99", "H103": "O89 0.99"}, "bonds_that_tie_it_to_the_surface_Å": {"Mg74": [1.99, 1.99]}, "ligands'_bonds_to_metal_atoms_Å": ["SCH₃: S97–Mg74 2.47", "SCH₃: S104–Mg70 2.58, S104–Mg74 2.48"], "rise_from_its_starting_place_Å": 1.12, "bader_charges_e": {"Mg74": 1.7, "S97": -0.82, "S104": -0.78, "sum over the ligands": -1.62}, "gap_eV": {"r²SCAN+rVV10": 3.23, "HSE06-D3(BJ)": 3.85}, "band_edges_from_the_vacuum_eV": {"r²SCAN+rVV10": {"highest_filled": -5.05, "lowest_empty": -1.82}, "HSE06-D3(BJ)": {"highest_filled": -5.57, "lowest_empty": -1.72}}, "dipole_e_Å": -0.41, "positions_Å": "Mg70 2.76 2.96 10.31; Mg74 5.13 2.96 11.32; O85 4.43 1.40 10.29; O86 4.42 4.51 10.30; O89 7.52 1.35 10.32; O90 7.52 4.57 10.33; S97 7.13 2.94 12.77; C98 6.58 2.99 14.51; H99 5.50 3.06 14.54; H100 6.91 2.08 15.00; H101 7.03 3.85 15.00; H102 7.32 4.31 11.26; H103 7.31 1.59 11.25; S104 3.17 2.97 12.86; C105 3.00 1.20 13.29; H106 3.87 0.62 12.97; H107 2.90 1.09 14.37; H108 2.10 0.79 12.82"}, {"state": "CH₃SH", "formula": "CH₄S", "bonded_neighbours_Å": {"H1": "S2 1.34"}, "bader_charges_e": {"H1": -0.06, "S2": 0.02}}, {"state": "the surface without its Mg atom and with 2 H in its place", "formula": "Mg₄₇H₂O₄₈", "other_starts_relaxed_by_dft_lie_higher_by_eV": [0.28], "bonded_neighbours_Å": {"H96": "O84 0.97", "H97": "O89 0.97", "O89": "H97 0.97, Mg78 2.12, Mg42 2.19, Mg74 2.20, Mg77 2.20", "O84": "H96 0.97, Mg69 2.12, Mg37 2.19, Mg70 2.20, Mg73 2.20", "O58": "Mg10 2.01, Mg42 2.04, Mg37 2.04, Mg38 2.06, Mg41 2.06", "O88": "Mg76 2.01, Mg73 2.05, Mg77 2.05, Mg41 2.10", "O85": "Mg71 2.01, Mg70 2.05, Mg74 2.05, Mg38 2.10"}, "gap_eV": {"r²SCAN+rVV10": 3.96, "HSE06-D3(BJ)": 4.78}, "dipole_e_Å": 0.04, "positions_Å": "O58 5.91 2.96 8.05; O84 4.41 1.46 10.28; O85 4.33 4.55 10.27; O88 7.50 1.37 10.27; O89 7.42 4.46 10.28; H96 5.07 2.12 10.54; H97 6.75 3.80 10.54"}, {"state": "Mg(SCH₃)₂", "formula": "MgC₂H₆S₂", "bonded_neighbours_Å": {"Mg1": "S2 2.29, S7 2.29"}, "bader_charges_e": {"Mg1": 1.6, "S2": -0.81, "S7": -0.81}, "homo_lumo_gap_eV": {"r²SCAN+rVV10": 4.05, "HSE06-D3(BJ)": 4.53}, "positions_Å": "Mg1 8.97 8.86 9.63; S2 9.55 8.40 7.47; C3 9.33 6.58 7.34; H4 8.30 6.29 7.53; H5 9.58 6.31 6.32; H6 9.99 6.05 8.01; S7 8.38 9.32 11.80; C8 6.70 10.04 11.65; H9 6.00 9.34 11.18; H10 6.35 10.24 12.66; H11 6.71 10.97 11.09"}, {"state": "H₂O", "formula": "H₂O", "bonded_neighbours_Å": {"H1": "O2 0.96"}, "bader_charges_e": {"H1": 0.57, "O2": -1.14}}]}, "run_times": ["r²SCAN+rVV10 relaxation in our DFT code, with the learned potential PET-MAD choosing the steps, 13 runs (96 to 108 atoms): 30 to 143 s each on 16 vCPUs (AMD EPYC, Intel Xeon).", "r²SCAN+rVV10 single point in our DFT code, with a search for lower electronic states, 13 runs (96 to 108 atoms): 42 to 316 s each on 16 vCPUs (AMD EPYC, AMD EPYC 9755, Intel Xeon).", "search for low forms with the learned potential PET-MAD and D3(BJ), 8 runs (97 to 108 atoms): 744 to 3,669 s each on 16 vCPUs (AMD EPYC, Intel Xeon).", "search for low forms with the learned potential PET-MAD and D3(BJ) (96 atoms): 1,757 s on 32 vCPUs (AMD EPYC).", "rev-vdW-DF2 single point in our DFT code, with a search for lower electronic states, 5 runs (96 to 108 atoms): 24 to 91 s each on 16 vCPUs (AMD EPYC, Intel Xeon, Intel Xeon 6975P-C).", "RPBE single point in our DFT code, with a search for lower electronic states, 5 runs (96 to 108 atoms): 19 to 61 s each on 16 vCPUs (AMD EPYC, Intel Xeon).", "HSE06-D3(BJ) single point in our DFT code, with a search for lower electronic states, 3 runs (96 to 108 atoms): 13 to 15 s each on one H100.", "ωB97M-V single point in our DFT code, with a search for lower electronic states, 3 runs (96 to 97 atoms): 21 to 29 s each on one H200.", "ωB97M-V single point in our DFT code, with a search for lower electronic states, 2 runs (102 to 108 atoms): 27 to 29 s each on one H100.", "search for a molecule's low forms with the learned potential OrbMol-v2, 3 runs (3 to 11 atoms): 8 to 15 s each on 8 vCPUs (AMD EPYC).", "r²SCAN+rVV10 relaxation of a molecule in our DFT code, with the learned potential OrbMol-v2 choosing the steps, 3 runs (3 to 11 atoms): 14 to 86 s each on 16 vCPUs (AMD EPYC).", "r²SCAN+rVV10 single point of a molecule in our DFT code, with a search for lower electronic states, 3 runs (3 to 11 atoms): 32 to 61 s each on 8 vCPUs (AMD EPYC).", "rev-vdW-DF2 single point of a molecule in our DFT code, with a search for lower electronic states, 3 runs (3 to 11 atoms): 18 to 55 s each on 8 vCPUs (AMD EPYC).", "RPBE single point of a molecule in our DFT code, with a search for lower electronic states, 3 runs (3 to 11 atoms): 11 to 31 s each on 8 vCPUs (AMD EPYC).", "HSE06-D3(BJ) single point of a molecule in our DFT code, with a search for lower electronic states, 3 runs (3 to 11 atoms): 20 to 76 s each on 8 vCPUs (AMD EPYC).", "ωB97M-V single point of a molecule in our DFT code, with a search for lower electronic states, 2 runs (3 to 6 atoms): 66 to 85 s each on 8 vCPUs (AMD EPYC).", "HSE06-D3(BJ) single point in our DFT code, with a search for lower electronic states, 2 runs (97 atoms): 15 to 19 s each on one H200.", "a run of our DFT code that needed more memory (11 atoms): 44 s on 8 vCPUs (AMD EPYC).", "ωB97M-V single point of a molecule in our DFT code, with a search for lower electronic states (11 atoms): 16 s on one H100.", "r²SCAN+rVV10 single point of the bulk crystal in our DFT code, with a search for lower electronic states (2 atoms): 5 s on 16 vCPUs (AMD EPYC).", "rev-vdW-DF2 single point of the bulk crystal in our DFT code, with a search for lower electronic states (2 atoms): 4 s on 16 vCPUs (AMD EPYC).", "RPBE single point of the bulk crystal in our DFT code, with a search for lower electronic states (2 atoms): 4 s on 16 vCPUs (AMD EPYC).", "HSE06-D3(BJ) single point of the bulk crystal in our DFT code, with a search for lower electronic states (2 atoms): 14 s on one H200.", "ωB97M-V single point of the bulk crystal in our DFT code, with a search for lower electronic states (2 atoms): 16 s on one H100."]}